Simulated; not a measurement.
{"capacitor": "A film of wurtzite Al₀.₆₇Sc₀.₃₃N (0001), 8 cation planes thick, at −1% strain, between Pt(111) electrodes", "model": "It's a periodic stack at 0 K, which starts as one domain with abrupt, coherent interfaces, though the search may move their outermost anions. One slab of the electrode joins the film's top to the next image's bottom, which shorts the capacitor. The cell's area is 27.1 Å², each plane has 3 of the film's cations, and the electrodes are strained onto it. The alloy is one ordered arrangement, with the same composition in every layer, and its rarer cations in zigzag chains of neighbours across the film, so its gap can differ from a random alloy's. The strain is biaxial, and counted from the stress-free polar bulk. Below, the bulk is a crystal that is held at the film's lattice in the plane, and relaxed across it. Unless a change is named, the film starts stoichiometric, in whole bilayers. Polarisation is counted from the flat, layered form's, so it points to the metal-polar face.", "method": "Plane-wave PAW DFT in VASP 6.6.1 at 520 eV, with 6 irreducible k-points, Gaussian smearing of 0.15 eV and no spin. For each face the learned potential PET-MAD proposed structures, from a basin-hopping search of the registry and the outermost atoms' places, at one orientation of the electrode. Where it found several low ones, they were ranked by three DFT steps each, in a film of 6 cation planes whose middle was held as in the bulk. The whole stack's atoms and its third cell vector were then relaxed in r²SCAN+rVV10, with PET-MAD proposing the steps. Every other method is a single point on that structure. A barrier is the distance from the Fermi level to the film's band edge, extrapolated to its outermost cations along the straight line of the electrostatic potential at its middle's atoms, whose slope is the field. In a polar (001) fluorite that line is fitted with a tail from each face, which falls to 31% a plane, so its field is the one that the middle would have without the faces' distortions. r²SCAN+rVV10's edges are those of a crystal that repeats the film's middle, on a Γ-centred mesh and without spin–orbit coupling. Each other method's edges are those, moved by its difference from r²SCAN+rVV10 in the bulk. r²SCAN+rVV10, PBEsol, LDA and RPBE, whose gaps are too small, are each self-consistent in the whole stack, as is TASK, whose gap is wider. The values with HSE06's edges keep r²SCAN+rVV10's potential and Fermi level in the stack. The polarisation is the Berry phase of the crystal that repeats the middle, and the displacement field adds the electrons' response to the film's field, by PBEsol's optical permittivity. A layer's offset is null where it lacks a fifth or more of the bulk's anions. A contact is a pair within 1.2 times the sum of its covalent radii, and isn't a bond where anions lie between two metals.", "known_errors": "These ideal interfaces miss our marks against measured ones, which are rough, oxidised and full of defects. Our 52 barriers with HSE06's edges are a mean of 0.6 eV (28%) off, counting three that we couldn't calculate as wholly wrong, and their changes between electrodes 0.47 eV (94%), with 71% of signs right. In GaN the Fermi level always came out too near the valence band, by up to 1.2 eV. In our own tests, HSE06 in the whole stack differed from its edges alone by a mean of 0.15 eV, and by up to 0.7 (25%). An electrode twice as thick moved two stacks' barriers by up to 0.07 eV (3%), and Quantum ESPRESSO matched VASP's PBEsol barriers to a mean of 0.01 eV (under 1%). The barriers' changes on switching also miss our mark. Eight are a mean of 0.7 eV (130%) from measured ones, which is worse than guessing no change. SrRuO₃'s screening length on BaTiO₃ is 2.1 and 3.4 times two measured ones. An electrode twice as thick moved two stacks' changes by 0.05 eV (14 and 10%). Faces of nearly the same energy can have very different barriers, and the search can miss a lower one. Between HfO₂, Hf₀.₅Zr₀.₅O₂ and ZrO₂ on one electrode, beyond the usual shift between those films, 30% of the barriers differed by over 0.25 eV (14% of their mean), and the worst by 2.5 eV, which can reverse the change on switching. So such a difference may come from the face that was found, and not from the film or electrode.", "numerical_checks": "The relaxation took 7 DFT points, and left a largest force of 0.018 eV/Å. A single point with spin ended with moments of up to 0.17 µB, on Pt, and an energy 0.011 eV a cell lower. A finer k-mesh moves PBEsol's barriers by up to 0.021 eV (0.7% of its gap), and the voltage across the film from 0.344 to 0.340 V (by 1%). Spin moves r²SCAN+rVV10's barriers by up to 0.003 eV (0.1% of its gap), and the voltage across the film from 0.360 to 0.358 V (by 1%).", "the_film's_bulk": {"lattice": "held at the film's in the plane", "atoms_in_its_cell": 12, "that_cell's_r²SCAN+rVV10_edges_A": [5.58, 5.6, 5.016], "angles_deg": [90.0, 90.0, 119.9], "gaps_eV": {"r²SCAN+rVV10": 3.41, "PBEsol": 2.92, "LDA": 2.87, "RPBE": 3.07, "TASK": 4.07, "HSE06": 4.38}, "the_polar_phase's_r²SCAN+rVV10_polarisation_across_the_film_uC_per_cm2": 113.1, "its_PBEsol_optical_permittivity": 5.65}, "the_electrodes": {"crystal": "fcc Pt", "face": "Pt(111)", "r²SCAN+rVV10_bulk_a_b_c_A": [3.935, 3.935, 3.935], "principal_strains_to_fit_the_film_percent": [0.8, 0.3], "atomic_planes": 5, "atoms_in_its_first_plane": {"Pt": 4}}, "on_switching": {"about": "The downward state is the upward one inverted. Each polarity has its own lowest interfaces, so these include any change in their bonding or registry, which a real electrode may not follow. The effective screening length is ε₀ times the barrier's change over the displacement field's, and is negative where that bonding outweighs the imperfect screening.", "either_electrode": {"electron_barrier_with_the_polarisation_pointing_away_less_towards_it_eV": {"r²SCAN+rVV10": -0.36, "PBEsol": -0.34, "LDA": -0.32, "RPBE": -0.34, "TASK": -0.37, "the_methods_agree_in_sign": "yes", "PBEsol_on_a_finer_k-mesh": -0.34, "r²SCAN+rVV10_with_spin": -0.36}, "r²SCAN+rVV10_effective_screening_length_A": -0.014}}, "polarised_upwards": {"outcome": "It stays polar, with 101% of the bulk's polarisation across its middle.", "between_the_outermost_cation_planes_A": 17.65, "barriers_at_the_bottom_and_top_eV": {"HSE06's edges on r²SCAN+rVV10's line-up": {"for_electrons": [2.33, 2.69], "for_holes": [2.1, 1.74]}, "r²SCAN+rVV10": {"for_electrons": [2.0, 2.36], "for_holes": [1.46, 1.1]}, "PBEsol": {"for_electrons": [1.67, 2.01], "for_holes": [1.29, 0.95]}, "LDA": {"for_electrons": [1.63, 1.96], "for_holes": [1.28, 0.96]}, "RPBE": {"for_electrons": [1.78, 2.11], "for_holes": [1.33, 1.0]}, "TASK": {"for_electrons": [2.5, 2.87], "for_holes": [1.62, 1.25]}, "PBEsol_on_a_finer_k-mesh": {"for_electrons": [1.65, 1.99], "for_holes": [1.31, 0.97]}, "r²SCAN+rVV10_with_spin": {"for_electrons": [2.0, 2.35], "for_holes": [1.47, 1.11]}}, "upward_field_in_the_film_MV_per_cm": {"r²SCAN+rVV10": 2.0, "PBEsol": 1.9, "LDA": 1.8, "RPBE": 1.9, "TASK": 2.1}, "r²SCAN+rVV10_in_the_middle": {"upward_polarisation_of_its_structure_at_no_field_uC_per_cm2": 114.6, "upward_displacement_field_uC_per_cm2": 115.7, "strain_across_the_film_percent": 0.2}, "r²SCAN+rVV10_cation_planes_from_the_bottom": {"height_A": [0.0, 2.53, 5.04, 7.56, 10.07, 12.58, 15.09, 17.65], "cations'_offset_above_their_layer's_anions_A": [0.45, 0.55, 0.55, 0.55, 0.55, 0.54, 0.54, 0.6], "that_offset_in_the_bulk_A": [0.54, 0.54, 0.54, 0.54, 0.54, 0.54, 0.54, 0.54], "states_at_the_Fermi_level_per_eV_and_cation": [0.019, 0.0024, 0.0003, 6.6e-05, 0.00025, 0.00059, 0.0079, 0.017], "cations'_mean_Bader_charge_e": [2.23, 2.22, 2.22, 2.23, 2.23, 2.23, 2.23, 2.18]}, "r²SCAN+rVV10_interfaces": {"bottom": {"outermost_cations_to_the_electrode's_first_plane_A": 2.6, "that_plane's_buckling_A": 0.42, "outermost_non-metals'_heights_beyond_those_cations_A": {"N": [0.35, 0.5, 0.51]}, "contacts_from_the_film_to_the_electrode": [{"pair": "N–Pt", "per_nm2": 11.1, "shortest_and_mean_A": [2.08, 2.11]}, {"pair": "Sc–Pt", "per_nm2": 14.8, "shortest_and_mean_A": [2.65, 3.28]}, {"pair": "Al–Pt", "per_nm2": 11.1, "shortest_and_mean_A": [3.04, 3.06]}], "Bader_charge_of_the_electrode's_nearer_half_e_per_nm2": 0.71, "outermost_non-metals'_mean_Bader_charges_e": {"N": -1.81}, "search": "PET-MAD relaxed 192 structures, and DFT tried 4. In J/m² over the chosen one they had 0.00, 0.03, 0.18, 0.28 in r²SCAN+rVV10, roughly, and 0.00, 0.10, 0.21, 0.23 on PET-MAD."}, "top": {"outermost_cations_to_the_electrode's_first_plane_A": 2.43, "that_plane's_buckling_A": 0.11, "outermost_non-metals'_heights_beyond_those_cations_A": {"N": [-0.65, -0.65, -0.5]}, "contacts_from_the_film_to_the_electrode": [{"pair": "Al–Pt", "per_nm2": 7.4, "shortest_and_mean_A": [2.51, 2.54]}, {"pair": "Sc–Pt", "per_nm2": 14.8, "shortest_and_mean_A": [2.71, 3.11]}], "Bader_charge_of_the_electrode's_nearer_half_e_per_nm2": -5.51, "outermost_non-metals'_mean_Bader_charges_e": {"N": -2.18}, "search": "PET-MAD relaxed 192 structures, and DFT tried 4. In J/m² over the chosen one they had 0.01, 0.00, 0.22, 0.23 in r²SCAN+rVV10, roughly, and -0.02, 0.00, 0.23, 0.25 on PET-MAD."}}, "r²SCAN+rVV10_structure": {"formula": "N24Sc8Al16Pt20", "cell_A": [[5.58, 0.0, 0.0], [-2.79, 4.856, 0.0], [-1.071, 1.033, 31.821]], "atoms_x_y_z_A": "Pt 0.00 1.49 -4.93; Pt 1.38 4.01 -4.92; Pt -1.48 3.95 -4.91; Pt 2.75 1.54 -4.84; Pt -0.02 3.14 -2.89; Pt 4.25 0.84 -2.52; Pt 2.64 3.16 -2.52; Pt 1.48 0.60 -2.46; N 4.52 1.32 -0.51; N 2.13 3.19 -0.50; N 1.72 0.16 -0.35; Sc 0.01 3.15 -0.24; Al 2.80 1.59 0.09; Al 2.75 4.79 0.15; N 0.08 3.04 1.89; N 2.87 1.69 1.96; N 2.64 4.79 2.08; Sc -0.87 4.79 2.49; Al 4.65 1.60 2.54; Al 1.84 3.14 2.54; N 4.57 1.70 4.43; N 1.78 3.05 4.43; N -0.79 4.80 4.64; Sc 2.72 4.80 5.02; Al 2.80 1.61 5.05; Al 0.01 3.13 5.06; N 2.89 1.71 6.93; N 0.10 3.03 6.94; N 2.65 4.80 7.16; Sc -0.85 4.80 7.51; Al 4.64 1.61 7.58; Al 1.85 3.13 7.58; N 4.56 1.71 9.45; N 1.77 3.03 9.45; N -0.78 4.80 9.66; Sc 2.72 4.80 10.02; Al 0.01 3.13 10.09; Al 2.80 1.61 10.09; N 0.10 3.02 11.97; N 2.89 1.71 11.97; N 2.65 4.80 12.17; Sc -0.86 4.79 12.51; Al 4.64 1.61 12.61; Al 1.85 3.13 12.61; N 4.56 1.71 14.49; N 1.78 3.03 14.49; N -0.78 4.80 14.64; Sc 2.74 4.80 15.02; Al 0.01 3.14 15.12; Al 2.80 1.59 15.12; N 0.07 3.05 17.00; N 2.86 1.68 17.00; N 2.64 4.80 17.16; Al 1.85 3.15 17.62; Al 4.63 1.60 17.65; Sc -0.88 4.79 17.69; Pt -1.15 2.54 20.03; Pt 1.65 2.57 20.06; Pt 0.25 0.13 20.09; Pt 3.06 0.13 20.14; Pt 0.25 1.73 22.39; Pt -1.15 4.17 22.39; Pt 3.05 1.75 22.41; Pt 1.65 4.16 22.42; Pt 0.27 3.36 24.64; Pt 4.46 0.93 24.67; Pt 3.06 3.36 24.67; Pt 1.66 0.95 24.68"}}, "run_times": ["r²SCAN+rVV10 relaxation of the film's bulk crystal in VASP, 2 runs (12 atoms): 1,375 to 1,844 s each on 32 vCPUs (AMD EPYC).", "r²SCAN+rVV10, PBEsol, LDA, RPBE, TASK band edges of the film's bulk crystal in VASP (12 atoms): 100 s on 32 vCPUs (AMD EPYC).", "HSE06 band edges of the film's bulk crystal in VASP (12 atoms): 1,048 s on 32 vCPUs (AMD EPYC).", "r²SCAN+rVV10 Berry phases and PBEsol optical permittivity of the film's bulk crystal in VASP (12 atoms): 704 s on 32 vCPUs (AMD EPYC).", "r²SCAN+rVV10 relaxation of an electrode's bulk crystal in VASP (4 atoms): 309 s on 16 vCPUs (AMD EPYC).", "search for an interface's structure with the learned potential PET-MAD, 2 runs (44 atoms): 274 to 329 s each on 32 vCPUs (AMD EPYC).", "first relaxation of a capacitor with the learned potential PET-MAD, 8 runs (56 to 68 atoms): 9 to 13 s each on 8 vCPUs (AMD EPYC, Intel Xeon).", "r²SCAN+rVV10 relaxation of a capacitor in VASP, with steps from PET-MAD, 8 runs (56 to 68 atoms): 829 to 2,756 s each on 32 vCPUs (AMD EPYC, Intel Xeon).", "r²SCAN+rVV10 single point of a capacitor in VASP, with Bader charges by critic2 (68 atoms): 407 s on 32 vCPUs (Intel Xeon).", "PBEsol, LDA, RPBE single points of a capacitor in VASP (68 atoms): 485 s on 32 vCPUs (AMD EPYC).", "PBEsol single point of a capacitor in VASP (68 atoms): 279 s on 32 vCPUs (AMD EPYC).", "r²SCAN+rVV10 single point of a capacitor with spin in VASP (68 atoms): 1,051 s on 32 vCPUs (AMD EPYC).", "TASK single point of a capacitor in VASP (68 atoms): 427 s on 32 vCPUs (Intel Xeon).", "r²SCAN+rVV10 band edges and Berry phase of a crystal that repeats the film's middle in VASP (12 atoms): 111 s on 32 vCPUs (AMD EPYC)."]}